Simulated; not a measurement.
{"material": "Pd₃Sn on β-Ga₂O₃(100)", "family": "contacts to zinc oxide and gallium oxide", "design": {"semiconductor": "beta-Ga2O3", "face": "(100)", "contact": "Pd3Sn"}, "name": "Pd₃Sn on β-Ga₂O₃(100)", "semiconductor": "beta-Ga2O3", "semiconductor_face": "(100)", "contact": "Pd3Sn", "contact_structure": "relaxed from COD 9004160", "contact_space_group": "Pm-3m", "spin": "none, so any magnetic order is left out", "terminating_element": null, "segregated_element": null, "method": "Periodic cells of alternating semiconductor and contact, each with two interfaces and its own orientation of the contact, which takes the strain. The learned potential PET-MAD chose each cell's endings and arrangement. The DFT code then relaxed all but the semiconductor's middle in r²SCAN (PAW, 480 eV). A barrier joins r²SCAN's Fermi level to the bulk's HSE06 band edges through the electrostatic potential in that middle. It and the interface energy are means of the cell's two interfaces. The interface energy is against the bulk semiconductor and the strained contact, whose strain energy is the learned potential's, at the chemical potentials given, which are in the middle of any range that is left free, and against the pure element for any added atoms. That with no reservoir has each cell at the potentials that favour it least, of those that the two crystals allow. A relaxation has settled once its forces are under 0.12 eV/Å and the next step promises under 0.03 eV, or once they are under 0.35 eV/Å and two steps have gained under 0.03 eV.", "check_against_measurements": {"summary": "This method failed its comparison with measurements on such contacts. Against published electron barriers of 28 contacts on ZnO and β-Ga₂O₃, it was 0.57 eV off (root mean square), and 0.28 eV too low on average. The difference between two contacts was 0.75 eV off, which is worse than the 0.25 eV of predicting none, as it makes barriers vary with the metal far more than measured ones do. Compounds and interface energies are unchecked. That comparison came before the search was made to favour stoichiometric faces, and a rerun of most of its cases was still worse than predicting none. The calculated gaps of ZnO and β-Ga₂O₃ are only 2.50 and 4.19 eV, against a measured 3.35 (as quoted in Allen's thesis, University of Canterbury, 2008) and 4.88 (as quoted by Mock et al., Physical Review B 96, 245205, 2017), so hole barriers are probably too low. So these values are this method's, and aren't known to be a real contact's.", "properties": {}}, "notes": ["every interface is clean and at 0 K; the search lets the outer 3 to 4 Å of each crystal mix, which for a reactive metal can take up most or all of the contact, as that may be only 11 Å thick", "the search is short and can miss the lowest arrangement, and the barriers have no image lowering or band bending", "the k-mesh is shifted to leave out the zone's centre, so states at a band's very edge aren't sampled; a negative barrier means that the Fermi level lies in the band, and its size is rough", "in choosing the cells, any more or less O than a stoichiometric face has was priced at whichever end of the semiconductor's range of chemical potentials favours it least"], "caution": "Some of these results are doubtful; see the notes after them.", "electron_barrier_eV": 0.5, "hole_barrier_eV": 3.69, "hse06_band_gap_eV": 4.19, "interface_energy_J_per_m2": 1.77, "interface_energy_with_no_reservoir_J_per_m2": 1.99, "values_are": "means over the cells", "cells_without_a_result": 0, "barrier_standard_error_eV": 0.19, "barrier_standard_error_is": "from the 0.27 eV by which such a contact's cells usually scatter", "chemical_potentials_against_the_elements_eV": {"Ga": -2.61, "O": -1.74, "Pd": -0.36, "Sn": -1.08}, "cells": [{"contact_face": "(110)", "contact_strains_percent": [2.6, 1.2], "area_angstrom2": 70.6, "formula": "Ga64O96Pd42Sn12", "electron_barrier_eV": 0.43, "hole_barrier_eV": 3.75, "interface_energy_J_per_m2": 1.8, "k_mesh": [6, 2, 1], "largest_force_eV_per_angstrom": 0.09, "relaxation_settled": true, "thickest_mixed_layer_angstrom": 0.0, "contact_atoms": 54, "contact_atoms_over_3.6_angstrom_from_the_semiconductors": 42, "structure_from_the_learned_potential": {"lattice_angstrom": [[0.0, 5.808, 0.0], [-12.153, 0.0, 0.0], [-1.528, 1.411, 37.286]], "species": ["Pd", "Pd", "Pd", "Pd", "Pd", "Pd", "Pd", "Pd", "Pd", "Sn", "Sn", "Sn", "Pd", "Pd", "Pd", "Pd", "Pd", "Pd", "O", "O", "O", "O", "O", "O", "O", "O", "Ga", "Ga", "Ga", "Ga", "Ga", "Ga", "Ga", "Ga", "O", "O", "O", "O", "O", "O", "O", "O", "Ga", "Ga", "Ga", "Ga", "Ga", "Ga", "Ga", "Ga", "O", "O", "O", "O", "O", "O", "O", "O", "O", "O", "O", "O", "O", "O", "O", "O", "Ga", "Ga", "Ga", "Ga", "Ga", "Ga", "Ga", "Ga", "O", "O", "O", "O", "O", "O", "O", "O", "Ga", "Ga", "Ga", "Ga", "Ga", "Ga", "Ga", "Ga", "O", "O", "O", "O", "O", "O", "O", "O", "O", "O", "O", "O", "O", "O", "O", "O", "Ga", "Ga", "Ga", "Ga", "Ga", "Ga", "Ga", "Ga", "O", "O", "O", "O", "O", "O", "O", "O", "Ga", "Ga", "Ga", "Ga", "Ga", "Ga", "Ga", "Ga", "O", "O", "O", "O", "O", "O", "O", "O", "O", "O", "O", "O", "O", "O", "O", "O", "Ga", "Ga", "Ga", "Ga", "Ga", "Ga", "Ga", "Ga", "O", "O", "O", "O", "O", "O", "O", "O", "Ga", "Ga", "Ga", "Ga", "Ga", "Ga", "Ga", "Ga", "O", "O", "O", "O", "O", "O", "O", "O", "Pd", "Pd", "Pd", "Pd", "Pd", "Pd", "Sn", "Sn", "Sn", "Pd", "Pd", "Pd", "Pd", "Pd", "Pd", "Pd", "Pd", "Pd", "Pd", "Pd", "Pd", "Sn", "Sn", "Sn", "Pd", "Pd", "Pd", "Pd", "Pd", "Pd", "Pd", "Pd", "Pd", "Sn", "Sn", "Sn"], "cartesian_positions_angstrom": [[-1.516, 1.496, -15.889], [-1.516, 4.391, -15.891], [-9.583, 1.501, -15.864], [-5.604, 1.502, -15.863], [-9.584, 4.382, -15.865], [-5.603, 4.382, -15.864], [-11.643, 0.037, -14.55], [-3.543, 0.037, -14.552], [-7.592, 0.036, -14.467], [-11.641, 2.942, -14.405], [-3.546, 2.942, -14.404], [-7.594, 2.941, -14.325], [-1.517, 1.508, -13.233], [-1.52, 4.37, -13.23], [-5.53, 1.496, -13.165], [-9.657, 1.497, -13.166], [-9.66, 4.38, -13.164], [-5.53, 4.38, -13.164], [-4.521, 1.648, -11.012], [-10.669, 1.647, -11.011], [-7.596, 1.648, -11.008], [-4.523, 4.221, -10.99], [-10.668, 4.222, -10.989], [-7.597, 4.22, -10.982], [-1.517, 1.66, -10.967], [-1.518, 4.211, -10.949], [-6.1, 2.934, -10.821], [-9.094, 2.934, -10.818], [-12.142, 2.934, -10.733], [-3.048, 2.933, -10.735], [-7.594, 0.037, -10.076], [-4.554, 0.036, -10.052], [-10.634, 0.036, -10.05], [-1.517, 0.035, -10.017], [-6.074, 0.056, -9.038], [-9.114, 0.056, -9.036], [-3.041, 0.057, -9.017], [-12.147, 0.057, -9.015], [-9.125, 2.905, -8.91], [-6.067, 2.905, -8.912], [-0.002, 2.909, -8.855], [-3.036, 2.909, -8.857], [-7.595, 2.932, -7.869], [-4.574, 2.936, -7.826], [-10.618, 2.936, -7.824], [-1.52, 2.938, -7.797], [-6.084, 5.758, -7.054], [-9.107, 5.758, -7.054], [-3.046, 5.757, -7.036], [-12.145, 5.757, -7.035], [-7.595, 4.546, -7.02], [-10.628, 4.556, -6.998], [-4.562, 4.555, -6.999], [-1.519, 4.564, -6.99], [-7.595, 1.347, -6.908], [-4.559, 1.342, -6.895], [-10.632, 1.341, -6.894], [-1.519, 1.337, -6.888], [-3.04, 0.155, -5.061], [0.002, 0.155, -5.061], [-9.11, 0.153, -5.068], [-6.08, 0.153, -5.069], [-3.038, 2.77, -4.931], [0.0, 2.77, -4.931], [-9.115, 2.77, -4.931], [-6.076, 2.77, -4.931], [-1.519, 1.561, -4.864], [-10.634, 1.561, -4.864], [-7.596, 1.561, -4.864], [-4.557, 1.561, -4.864], [-3.038, 4.38, -4.054], [0.0, 4.38, -4.054], [-9.115, 4.38, -4.054], [-6.076, 4.38, -4.054], [-1.519, 4.423, -3.02], [-10.634, 4.423, -3.02], [-7.596, 4.423, -3.02], [-4.557, 4.423, -3.02], [-1.519, 1.426, -2.931], [-10.634, 1.426, -2.931], [-7.596, 1.426, -2.931], [-4.557, 1.426, -2.931], [0.0, 1.469, -1.897], [-9.115, 1.469, -1.897], [-6.076, 1.469, -1.897], [-3.038, 1.469, -1.897], [-1.519, 4.288, -1.087], [-10.634, 4.288, -1.087], [-7.596, 4.288, -1.087], [-4.557, 4.288, -1.087], [0.0, 3.079, -1.02], [-9.115, 3.079, -1.02], [-6.076, 3.079, -1.02], [-3.038, 3.079, -1.02], [0.0, 5.69, -0.913], [-9.115, 5.69, -0.913], [-6.076, 5.69, -0.913], [-3.038, 5.69, -0.913], [-1.519, 4.504, 0.913], [-10.634, 4.504, 0.913], [-7.596, 4.504, 0.913], [-4.557, 4.504, 0.913], [-1.519, 1.308, 1.02], [-10.634, 1.308, 1.02], [-7.596, 1.308, 1.02], [-4.557, 1.308, 1.02], [0.0, 0.099, 1.087], [-9.115, 0.099, 1.087], [-6.076, 0.099, 1.087], [-3.038, 0.099, 1.087], [-1.519, 2.918, 1.897], [-10.634, 2.918, 1.897], [-7.596, 2.918, 1.897], [-4.557, 2.918, 1.897], [0.0, 2.961, 2.931], [-9.115, 2.961, 2.931], [-6.076, 2.961, 2.931], [-3.038, 2.961, 2.931], [0.0, 5.772, 3.02], [-9.115, 5.772, 3.02], [-6.076, 5.772, 3.02], [-3.038, 5.772, 3.02], [-10.634, 0.006, 4.054], [-7.596, 0.006, 4.054], [-4.557, 0.006, 4.054], [-1.519, 0.006, 4.054], [0.0, 2.826, 4.864], [-9.115, 2.826, 4.864], [-6.076, 2.826, 4.864], [-3.038, 2.826, 4.864], [-10.634, 1.616, 4.931], [-7.596, 1.616, 4.931], [-4.557, 1.616, 4.931], [-1.519, 1.616, 4.931], [-10.63, 4.234, 5.07], [-7.599, 4.234, 5.07], [-4.559, 4.232, 5.062], [-1.517, 4.232, 5.062], [-3.038, 3.049, 6.889], [-12.151, 3.046, 6.894], [-6.078, 3.045, 6.895], [-9.114, 3.04, 6.907], [-3.039, 5.63, 6.994], [-12.149, 5.638, 7.0], [-6.082, 5.638, 7.001], [-9.115, 5.647, 7.02], [-1.513, 4.438, 7.037], [-4.566, 4.438, 7.037], [-7.604, 4.437, 7.055], [-10.628, 4.438, 7.054], [-3.037, 1.449, 7.8], [-6.091, 1.452, 7.826], [-12.136, 1.452, 7.826], [-9.114, 1.455, 7.867], [-4.554, 1.477, 8.858], [-1.52, 1.477, 8.857], [-7.585, 1.48, 8.908], [-10.643, 1.48, 8.908], [-1.515, 4.325, 9.018], [-4.562, 4.325, 9.018], [-7.595, 4.326, 9.038], [-10.635, 4.327, 9.038], [-3.038, 4.35, 10.02], [-6.076, 4.35, 10.053], [-0.001, 4.351, 10.052], [-9.115, 4.351, 10.078], [-4.568, 1.452, 10.737], [-1.508, 1.453, 10.736], [-7.618, 1.455, 10.817], [-10.61, 1.455, 10.817], [-3.037, 0.174, 10.95], [-3.038, 2.724, 10.969], [-9.114, 0.167, 10.984], [-6.044, 0.164, 10.991], [-0.031, 0.164, 10.991], [-9.115, 2.738, 11.009], [-6.044, 2.735, 11.011], [-0.033, 2.737, 11.012], [-11.184, 5.812, 13.162], [-7.053, 5.814, 13.161], [-11.185, 2.889, 13.172], [-7.051, 2.893, 13.171], [-3.041, 5.823, 13.229], [-3.042, 2.879, 13.241], [-9.119, 1.448, 14.331], [-5.071, 1.447, 14.406], [-1.013, 1.446, 14.408], [-9.119, 4.356, 14.469], [-5.069, 4.357, 14.554], [-1.015, 4.355, 14.555], [-7.13, 5.821, 15.861], [-11.108, 5.82, 15.861], [-7.13, 2.894, 15.867], [-11.109, 2.893, 15.868], [-3.042, 5.815, 15.888], [-3.043, 2.902, 15.896], [-5.078, 1.451, 17.232], [-9.119, 1.451, 17.265], [-1.007, 1.451, 17.233], [-5.082, 4.354, 17.254], [-9.118, 4.354, 17.224], [-1.002, 4.353, 17.254], [-3.043, 2.899, 18.645], [-7.091, 2.901, 18.643], [-11.149, 2.901, 18.644], [-3.044, 5.804, 18.642], [-7.091, 5.805, 18.642], [-11.149, 5.805, 18.642], [-5.078, 4.354, 20.054], [-9.12, 4.354, 20.022], [-1.007, 4.354, 20.053], [-5.083, 1.448, 20.037], [-9.119, 1.448, 20.067], [-1.002, 1.447, 20.038]]}, "structure_relaxed_in_r2scan": {"lattice_angstrom": [[0.0, 5.808, 0.0], [-12.153, 0.0, 0.0], [-1.524, 1.42, 37.245]], "species": ["Pd", "Pd", "Pd", "Pd", "Pd", "Pd", "Pd", "Pd", "Pd", "Sn", "Sn", "Sn", "Pd", "Pd", "Pd", "Pd", "Pd", "Pd", "O", "O", "O", "O", "O", "O", "O", "O", "Ga", "Ga", "Ga", "Ga", "Ga", "Ga", "Ga", "Ga", "O", "O", "O", "O", "O", "O", "O", "O", "Ga", "Ga", "Ga", "Ga", "Ga", "Ga", "Ga", "Ga", "O", "O", "O", "O", "O", "O", "O", "O", "O", "O", "O", "O", "O", "O", "O", "O", "Ga", "Ga", "Ga", "Ga", "Ga", "Ga", "Ga", "Ga", "O", "O", "O", "O", "O", "O", "O", "O", "Ga", "Ga", "Ga", "Ga", "Ga", "Ga", "Ga", "Ga", "O", "O", "O", "O", "O", "O", "O", "O", "O", "O", "O", "O", "O", "O", "O", "O", "Ga", "Ga", "Ga", "Ga", "Ga", "Ga", "Ga", "Ga", "O", "O", "O", "O", "O", "O", "O", "O", "Ga", "Ga", "Ga", "Ga", "Ga", "Ga", "Ga", "Ga", "O", "O", "O", "O", "O", "O", "O", "O", "O", "O", "O", "O", "O", "O", "O", "O", "Ga", "Ga", "Ga", "Ga", "Ga", "Ga", "Ga", "Ga", "O", "O", "O", "O", "O", "O", "O", "O", "Ga", "Ga", "Ga", "Ga", "Ga", "Ga", "Ga", "Ga", "O", "O", "O", "O", "O", "O", "O", "O", "Pd", "Pd", "Pd", "Pd", "Pd", "Pd", "Sn", "Sn", "Sn", "Pd", "Pd", "Pd", "Pd", "Pd", "Pd", "Pd", "Pd", "Pd", "Pd", "Pd", "Pd", "Sn", "Sn", "Sn", "Pd", "Pd", "Pd", "Pd", "Pd", "Pd", "Pd", "Pd", "Pd", "Sn", "Sn", "Sn"], "cartesian_positions_angstrom": [[-1.518, 1.476, -15.866], [-1.518, 4.395, -15.864], [-9.586, 1.482, -15.843], [-5.603, 1.482, -15.843], [-9.586, 4.389, -15.842], [-5.603, 4.389, -15.842], [-11.642, 0.032, -14.536], [-3.547, 0.032, -14.536], [-7.594, 0.032, -14.428], [-11.658, 2.937, -14.416], [-3.531, 2.937, -14.416], [-7.595, 2.937, -14.372], [-1.518, 1.481, -13.208], [-1.518, 4.392, -13.202], [-5.54, 1.485, -13.147], [-9.649, 1.485, -13.147], [-9.648, 4.387, -13.143], [-5.542, 4.387, -13.143], [-4.504, 1.654, -10.96], [-10.687, 1.654, -10.96], [-7.596, 1.654, -10.946], [-4.506, 4.221, -10.938], [-10.685, 4.221, -10.938], [-7.596, 4.218, -10.92], [-1.519, 1.67, -10.898], [-1.519, 4.207, -10.88], [-6.093, 2.935, -10.857], [-9.098, 2.935, -10.857], [-12.149, 2.936, -10.715], [-3.042, 2.936, -10.714], [-7.596, 0.038, -10.054], [-4.552, 0.039, -10.038], [-10.64, 0.039, -10.038], [-1.519, 0.039, -9.994], [-6.069, 0.054, -9.005], [-9.122, 0.054, -9.005], [-3.042, 0.055, -8.975], [-12.149, 0.055, -8.975], [-9.13, 2.911, -8.903], [-6.061, 2.911, -8.903], [-0.004, 2.915, -8.819], [-3.035, 2.915, -8.819], [-7.596, 2.935, -7.894], [-4.58, 2.94, -7.825], [-10.611, 2.94, -7.825], [-1.519, 2.943, -7.783], [-6.086, 5.755, -7.055], [-9.106, 5.755, -7.055], [-3.048, 5.753, -7.03], [-12.143, 5.753, -7.03], [-7.596, 4.54, -6.993], [-10.625, 4.55, -6.954], [-4.566, 4.55, -6.954], [-1.519, 4.559, -6.938], [-7.596, 1.351, -6.89], [-4.562, 1.343, -6.868], [-10.629, 1.343, -6.868], [-1.519, 1.338, -6.857], [-3.043, 0.163, -5.034], [0.005, 0.163, -5.034], [-9.107, 0.161, -5.043], [-6.084, 0.161, -5.043], [-3.038, 2.77, -4.931], [0.0, 2.77, -4.931], [-9.115, 2.77, -4.931], [-6.076, 2.77, -4.931], [-1.519, 1.561, -4.864], [-10.634, 1.561, -4.864], [-7.596, 1.561, -4.864], [-4.557, 1.561, -4.864], [-3.038, 4.38, -4.054], [0.0, 4.38, -4.054], [-9.115, 4.38, -4.054], [-6.076, 4.38, -4.054], [-1.519, 4.423, -3.02], [-10.634, 4.423, -3.02], [-7.596, 4.423, -3.02], [-4.557, 4.423, -3.02], [-1.519, 1.426, -2.931], [-10.634, 1.426, -2.931], [-7.596, 1.426, -2.931], [-4.557, 1.426, -2.931], [0.0, 1.469, -1.897], [-9.115, 1.469, -1.897], [-6.076, 1.469, -1.897], [-3.038, 1.469, -1.897], [-1.519, 4.288, -1.087], [-10.634, 4.288, -1.087], [-7.596, 4.288, -1.087], [-4.557, 4.288, -1.087], [0.0, 3.079, -1.02], [-9.115, 3.079, -1.02], [-6.076, 3.079, -1.02], [-3.038, 3.079, -1.02], [0.0, 5.69, -0.913], [-9.115, 5.69, -0.913], [-6.076, 5.69, -0.913], [-3.038, 5.69, -0.913], [-1.519, 4.504, 0.913], [-10.634, 4.504, 0.913], [-7.596, 4.504, 0.913], [-4.557, 4.504, 0.913], [-1.519, 1.308, 1.02], [-10.634, 1.308, 1.02], [-7.596, 1.308, 1.02], [-4.557, 1.308, 1.02], [0.0, 0.099, 1.087], [-9.115, 0.099, 1.087], [-6.076, 0.099, 1.087], [-3.038, 0.099, 1.087], [-1.519, 2.918, 1.897], [-10.634, 2.918, 1.897], [-7.596, 2.918, 1.897], [-4.557, 2.918, 1.897], [0.0, 2.961, 2.931], [-9.115, 2.961, 2.931], [-6.076, 2.961, 2.931], [-3.038, 2.961, 2.931], [0.0, 5.772, 3.02], [-9.115, 5.772, 3.02], [-6.076, 5.772, 3.02], [-3.038, 5.772, 3.02], [-10.634, 0.006, 4.054], [-7.596, 0.006, 4.054], [-4.557, 0.006, 4.054], [-1.519, 0.006, 4.054], [0.0, 2.826, 4.864], [-9.115, 2.826, 4.864], [-6.076, 2.826, 4.864], [-3.038, 2.826, 4.864], [-10.634, 1.616, 4.931], [-7.596, 1.616, 4.931], [-4.557, 1.616, 4.931], [-1.519, 1.616, 4.931], [-10.626, 4.226, 5.043], [-7.603, 4.226, 5.043], [-4.562, 4.223, 5.034], [-1.514, 4.223, 5.034], [-3.038, 3.049, 6.857], [-12.148, 3.044, 6.868], [-6.081, 3.044, 6.868], [-9.115, 3.036, 6.89], [-3.038, 5.636, 6.938], [-12.144, 5.645, 6.955], [-6.086, 5.645, 6.955], [-9.115, 5.656, 6.993], [-1.509, 4.442, 7.03], [-4.567, 4.442, 7.031], [-7.605, 4.44, 7.056], [-10.625, 4.44, 7.056], [-3.039, 1.444, 7.783], [-6.099, 1.447, 7.826], [-12.13, 1.447, 7.826], [-9.115, 1.452, 7.894], [-4.554, 1.472, 8.82], [-1.523, 1.472, 8.819], [-7.58, 1.476, 8.903], [-10.649, 1.476, 8.903], [-1.515, 4.332, 8.976], [-4.561, 4.332, 8.976], [-7.588, 4.332, 9.006], [-10.641, 4.332, 9.006], [-3.038, 4.348, 9.995], [-6.071, 4.348, 10.039], [-0.006, 4.348, 10.038], [-9.115, 4.349, 10.055], [-4.561, 1.451, 10.716], [-1.516, 1.451, 10.714], [-7.612, 1.452, 10.857], [-10.618, 1.452, 10.858], [-3.038, 0.18, 10.881], [-3.038, 2.717, 10.9], [-9.115, 0.17, 10.92], [-6.025, 0.166, 10.939], [-0.052, 0.166, 10.939], [-9.115, 2.733, 10.947], [-6.024, 2.733, 10.961], [-0.054, 2.733, 10.96], [-11.171, 5.809, 13.145], [-7.066, 5.809, 13.145], [-11.173, 2.902, 13.15], [-7.064, 2.903, 13.149], [-3.043, 5.805, 13.204], [-3.043, 2.907, 13.21], [-9.119, 1.452, 14.374], [-5.055, 1.451, 14.418], [-1.03, 1.451, 14.418], [-9.119, 4.356, 14.43], [-5.071, 4.357, 14.539], [-1.014, 4.357, 14.538], [-7.127, 5.808, 15.844], [-11.11, 5.808, 15.844], [-7.127, 2.907, 15.846], [-11.11, 2.907, 15.846], [-3.042, 5.802, 15.866], [-3.042, 2.912, 15.868], [-5.077, 1.452, 17.196], [-9.119, 1.452, 17.235], [-1.008, 1.452, 17.196], [-5.075, 4.356, 17.25], [-9.119, 4.356, 17.21], [-1.01, 4.356, 17.25], [-3.042, 2.904, 18.624], [-7.089, 2.904, 18.624], [-11.148, 2.904, 18.624], [-3.042, 5.808, 18.624], [-7.089, 5.808, 18.624], [-11.149, 5.808, 18.624], [-5.077, 4.356, 20.052], [-9.119, 4.356, 20.014], [-1.008, 4.356, 20.052], [-5.075, 1.452, 19.998], [-9.119, 1.452, 20.038], [-1.01, 1.452, 19.998]]}}, {"contact_face": "(210)", "contact_strains_percent": [5.4, -6.5], "area_angstrom2": 70.6, "formula": "Ga64O96Pd40Sn15", "electron_barrier_eV": 0.56, "hole_barrier_eV": 3.63, "interface_energy_J_per_m2": 1.74, "rough_electron_barriers_at_the_semiconductors_upper_and_lower_faces_from_the_field_in_its_middle_eV": [0.66, 0.46], "k_mesh": [4, 4, 1], "largest_force_eV_per_angstrom": 0.102, "relaxation_settled": true, "thickest_mixed_layer_angstrom": 0.0, "contact_atoms": 55, "contact_atoms_over_3.6_angstrom_from_the_semiconductors": 44, "structure_from_the_learned_potential": {"lattice_angstrom": [[6.077, 5.808, 0.0], [-6.077, 5.808, 0.0], [2.919, 2.752, 38.52]], "species": ["Sn", "Sn", "Pd", "Pd", "Pd", "Pd", "Pd", "Pd", "Sn", "Sn", "Pd", "Sn", "Pd", "Pd", "O", "O", "O", "O", "O", "O", "O", "O", "Ga", "Ga", "Ga", "Ga", "Ga", "Ga", "Ga", "Ga", "O", "O", "O", "O", "O", "O", "O", "O", "Ga", "Ga", "Ga", "Ga", "Ga", "Ga", "Ga", "Ga", "O", "O", "O", "O", "O", "O", "O", "O", "O", "O", "O", "O", "O", "O", "O", "O", "Ga", "Ga", "Ga", "Ga", "Ga", "Ga", "Ga", "Ga", "O", "O", "O", "O", "O", "O", "O", "O", "Ga", "Ga", "Ga", "Ga", "Ga", "Ga", "Ga", "Ga", "O", "O", "O", "O", "O", "O", "O", "O", "O", "O", "O", "O", "O", "O", "O", "O", "Ga", "Ga", "Ga", "Ga", "Ga", "Ga", "Ga", "Ga", "O", "O", "O", "O", "O", "O", "O", "O", "Ga", "Ga", "Ga", "Ga", "Ga", "Ga", "Ga", "Ga", "O", "O", "O", "O", "O", "O", "O", "O", "O", "O", "O", "O", "O", "O", "O", "O", "Ga", "Ga", "Ga", "Ga", "Ga", "Ga", "Ga", "Ga", "O", "O", "O", "O", "O", "O", "O", "O", "Ga", "Ga", "Ga", "Ga", "Ga", "Ga", "Ga", "Ga", "O", "O", "O", "O", "O", "O", "O", "O", "Pd", "Pd", "Pd", "Sn", "Sn", "Pd", "Pd", "Pd", "Pd", "Sn", "Sn", "Pd", "Pd", "Pd", "Pd", "Pd", "Pd", "Sn", "Sn", "Pd", "Pd", "Pd", "Pd", "Pd", "Pd", "Sn", "Sn", "Pd", "Pd", "Pd", "Pd", "Pd", "Pd", "Sn", "Sn", "Pd", "Pd", "Pd", "Pd", "Pd", "Pd"], "cartesian_positions_angstrom": [[2.563, 3.316, -15.757], [-0.276, 0.564, -15.715], [-1.934, 4.86, -15.863], [1.064, 7.798, -15.796], [-2.261, 2.233, -14.873], [0.773, 5.157, -14.85], [-0.843, 9.616, -14.705], [-3.675, 6.604, -14.753], [-4.138, 4.082, -14.003], [-1.106, 6.974, -13.956], [0.41, 2.574, -13.992], [3.302, 5.611, -13.804], [-1.58, 4.458, -13.261], [1.41, 7.439, -13.195], [1.536, 1.661, -11.052], [-1.523, 1.685, -11.019], [1.527, 4.192, -11.01], [-1.523, 7.499, -11.023], [-1.512, 4.238, -11.004], [-1.533, 10.022, -10.981], [1.51, 7.462, -10.966], [1.52, 10.001, -10.973], [0.022, 2.91, -10.785], [-3.028, 2.934, -10.727], [-0.026, 8.783, -10.725], [3.031, 2.941, -10.73], [4.558, 5.861, -10.08], [-4.554, 5.855, -10.086], [-1.518, 5.885, -10.066], [1.519, 5.798, -10.055], [0.004, 0.064, -9.05], [-3.038, 5.866, -9.045], [3.042, 5.872, -9.038], [-0.003, 5.865, -9.036], [0.003, 2.914, -8.884], [-3.034, 2.914, -8.853], [3.037, 2.902, -8.849], [-0.004, 8.712, -8.846], [-1.506, 2.942, -7.82], [1.51, 2.94, -7.816], [1.521, 8.75, -7.808], [-1.523, 8.753, -7.8], [0.001, 11.576, -7.058], [3.039, 5.766, -7.052], [-3.038, 5.762, -7.054], [-0.001, 5.763, -7.048], [-1.517, 4.562, -6.994], [1.518, 4.564, -7.001], [-4.556, 4.566, -6.995], [4.559, 4.569, -6.99], [4.562, 7.154, -6.895], [-4.56, 7.152, -6.893], [1.521, 7.15, -6.891], [-1.52, 7.149, -6.89], [-3.038, 5.963, -5.066], [0.0, 0.156, -5.065], [0.001, 5.963, -5.064], [3.039, 5.963, -5.066], [-3.038, 8.578, -4.931], [0.0, 2.77, -4.931], [0.0, 8.578, -4.931], [3.038, 8.578, -4.931], [-1.519, 7.369, -4.864], [1.519, 1.561, -4.864], [1.519, 7.369, -4.864], [-1.519, 1.561, -4.864], [-3.038, 4.38, -4.054], [0.0, 10.188, -4.054], [0.0, 4.38, -4.054], [3.038, 4.38, -4.054], [-1.519, 4.423, -3.02], [-4.557, 4.423, -3.02], [1.519, 4.423, -3.02], [4.557, 4.423, -3.02], [-1.519, 7.234, -2.931], [-4.557, 7.234, -2.931], [1.519, 7.234, -2.931], [4.557, 7.234, -2.931], [0.0, 7.276, -1.897], [-3.038, 7.276, -1.897], [3.038, 7.276, -1.897], [0.0, 1.469, -1.897], [-1.519, 4.288, -1.087], [1.519, 10.096, -1.087], [1.519, 4.288, -1.087], [-1.519, 10.096, -1.087], [0.0, 3.079, -1.02], [-3.038, 3.079, -1.02], [3.038, 3.079, -1.02], [0.0, 8.886, -1.02], [0.0, 5.69, -0.913], [-3.038, 5.69, -0.913], [3.038, 5.69, -0.913], [0.0, 11.498, -0.913], [-1.519, 4.504, 0.913], [-4.557, 4.504, 0.913], [1.519, 4.504, 0.913], [4.557, 4.504, 0.913], [-1.519, 7.116, 1.02], [-4.557, 7.116, 1.02], [1.519, 7.116, 1.02], [4.557, 7.116, 1.02], [0.0, 5.907, 1.087], [-3.038, 5.907, 1.087], [3.038, 5.907, 1.087], [0.0, 0.099, 1.087], [-1.519, 2.918, 1.897], [1.519, 8.726, 1.897], [1.519, 2.918, 1.897], [-1.519, 8.726, 1.897], [0.0, 2.961, 2.931], [-3.038, 2.961, 2.931], [3.038, 2.961, 2.931], [0.0, 8.769, 2.931], [0.0, 5.772, 3.02], [-3.038, 5.772, 3.02], [3.038, 5.772, 3.02], [0.0, 11.58, 3.02], [1.519, 5.814, 4.054], [-1.519, 5.814, 4.054], [4.557, 5.814, 4.054], [-4.557, 5.814, 4.054], [0.0, 2.826, 4.864], [3.038, 8.634, 4.864], [-3.038, 8.634, 4.864], [0.0, 8.634, 4.864], [1.519, 1.616, 4.931], [-1.519, 1.616, 4.931], [-1.519, 7.424, 4.931], [1.519, 7.424, 4.931], [1.52, 4.232, 5.063], [-1.518, 4.231, 5.067], [-1.519, 10.041, 5.066], [1.52, 10.039, 5.064], [3.037, 3.046, 6.889], [0.008, 8.852, 6.892], [-0.0, 3.044, 6.893], [-3.042, 3.041, 6.896], [-3.041, 5.63, 6.99], [0.006, 11.44, 6.999], [-0.0, 5.632, 7.005], [3.034, 5.635, 7.003], [4.559, 4.439, 7.044], [1.516, 4.433, 7.043], [-1.523, 4.431, 7.055], [-4.556, 4.428, 7.058], [-3.037, 7.252, 7.805], [0.009, 1.447, 7.818], [0.013, 7.258, 7.822], [3.023, 7.257, 7.83], [-1.518, 7.284, 8.849], [4.558, 7.284, 8.851], [-4.548, 7.287, 8.867], [1.515, 7.283, 8.897], [-1.511, 10.124, 9.02], [1.514, 4.317, 9.028], [-1.529, 4.329, 9.043], [1.524, 10.135, 9.053], [3.042, 4.311, 10.03], [-0.003, 4.402, 10.055], [-0.003, 10.138, 10.071], [-3.037, 4.343, 10.099], [-1.503, 7.238, 10.727], [4.545, 7.28, 10.724], [-4.533, 7.222, 10.755], [1.496, 7.29, 10.813], [-0.005, 0.18, 10.969], [3.043, 5.958, 10.945], [-0.012, 2.743, 10.963], [-3.016, 8.516, 11.015], [-3.021, 5.984, 11.013], [-0.004, 5.998, 11.012], [3.045, 8.512, 11.024], [-0.029, 8.536, 11.045], [0.407, 2.598, 13.134], [3.363, 5.59, 13.107], [1.396, 7.439, 13.734], [2.948, 3.053, 13.733], [5.944, 5.934, 13.798], [-0.551, 9.213, 14.551], [-3.542, 6.309, 14.657], [-1.962, 1.963, 14.679], [1.12, 4.828, 14.732], [-3.88, 3.682, 15.409], [-0.779, 6.618, 15.364], [3.794, 5.162, 15.668], [0.704, 2.258, 15.715], [-2.652, 8.351, 16.463], [-5.673, 5.436, 16.486], [1.898, 6.933, 16.423], [-1.224, 4.115, 16.261], [1.543, 4.32, 17.377], [-1.484, 1.449, 17.339], [0.022, 8.66, 17.262], [-3.021, 5.779, 17.326], [-0.336, 6.089, 18.156], [-3.372, 3.192, 18.176], [4.275, 4.608, 18.305], [1.23, 1.701, 18.353], [-2.179, 7.829, 19.141], [-5.21, 4.928, 19.165], [2.381, 6.386, 19.128], [-0.674, 3.498, 19.078], [2.03, 3.781, 20.094], [-0.99, 0.894, 20.068], [0.498, 8.146, 19.985], [-2.544, 5.247, 20.026], [0.153, 5.523, 20.925], [-2.86, 2.648, 20.934], [-1.342, 9.893, 21.006], [-4.381, 7.017, 21.07], [-1.7, 7.301, 21.839], [-4.724, 4.417, 21.85], [2.848, 5.876, 21.834], [-0.201, 2.928, 21.896]]}, "structure_relaxed_in_r2scan": {"lattice_angstrom": [[6.077, 5.808, 0.0], [-6.077, 5.808, 0.0], [2.904, 2.781, 38.502]], "species": ["Sn", "Sn", "Pd", "Pd", "Pd", "Pd", "Pd", "Pd", "Sn", "Sn", "Pd", "Sn", "Pd", "Pd", "O", "O", "O", "O", "O", "O", "O", "O", "Ga", "Ga", "Ga", "Ga", "Ga", "Ga", "Ga", "Ga", "O", "O", "O", "O", "O", "O", "O", "O", "Ga", "Ga", "Ga", "Ga", "Ga", "Ga", "Ga", "Ga", "O", "O", "O", "O", "O", "O", "O", "O", "O", "O", "O", "O", "O", "O", "O", "O", "Ga", "Ga", "Ga", "Ga", "Ga", "Ga", "Ga", "Ga", "O", "O", "O", "O", "O", "O", "O", "O", "Ga", "Ga", "Ga", "Ga", "Ga", "Ga", "Ga", "Ga", "O", "O", "O", "O", "O", "O", "O", "O", "O", "O", "O", "O", "O", "O", "O", "O", "Ga", "Ga", "Ga", "Ga", "Ga", "Ga", "Ga", "Ga", "O", "O", "O", "O", "O", "O", "O", "O", "Ga", "Ga", "Ga", "Ga", "Ga", "Ga", "Ga", "Ga", "O", "O", "O", "O", "O", "O", "O", "O", "O", "O", "O", "O", "O", "O", "O", "O", "Ga", "Ga", "Ga", "Ga", "Ga", "Ga", "Ga", "Ga", "O", "O", "O", "O", "O", "O", "O", "O", "Ga", "Ga", "Ga", "Ga", "Ga", "Ga", "Ga", "Ga", "O", "O", "O", "O", "O", "O", "O", "O", "Pd", "Pd", "Pd", "Sn", "Sn", "Pd", "Pd", "Pd", "Pd", "Sn", "Sn", "Pd", "Pd", "Pd", "Pd", "Pd", "Pd", "Sn", "Sn", "Pd", "Pd", "Pd", "Pd", "Pd", "Pd", "Sn", "Sn", "Pd", "Pd", "Pd", "Pd", "Pd", "Pd", "Sn", "Sn", "Pd", "Pd", "Pd", "Pd", "Pd", "Pd"], "cartesian_positions_angstrom": [[2.552, 3.322, -15.768], [-0.299, 0.557, -15.708], [-1.952, 4.87, -15.851], [1.018, 7.782, -15.786], [-2.291, 2.219, -14.899], [0.774, 5.121, -14.833], [-0.78, 9.596, -14.627], [-3.718, 6.626, -14.726], [-4.117, 4.081, -13.972], [-1.11, 6.931, -13.961], [0.331, 2.565, -13.907], [3.3, 5.589, -13.821], [-1.586, 4.437, -13.244], [1.423, 7.423, -13.211], [1.559, 1.66, -10.997], [-1.542, 1.685, -10.969], [1.546, 4.197, -10.955], [-1.513, 7.499, -10.96], [-1.533, 4.239, -10.942], [-1.521, 10.016, -10.914], [1.505, 7.468, -10.914], [1.517, 9.999, -10.913], [0.022, 2.914, -10.879], [-3.034, 2.933, -10.725], [-0.019, 8.777, -10.708], [3.041, 2.941, -10.717], [4.557, 5.863, -10.062], [-4.552, 5.858, -10.071], [-1.519, 5.88, -10.043], [1.52, 5.806, -10.04], [0.005, 0.061, -9.014], [-3.04, 5.868, -9.001], [3.041, 5.868, -8.997], [-0.001, 5.866, -8.998], [0.004, 2.917, -8.904], [-3.038, 2.917, -8.827], [3.042, 2.908, -8.818], [-0.001, 8.717, -8.808], [-1.493, 2.943, -7.845], [1.496, 2.941, -7.839], [1.526, 8.754, -7.797], [-1.522, 8.756, -7.789], [0.002, 11.577, -7.059], [3.039, 5.759, -7.052], [-3.037, 5.756, -7.053], [0.0, 5.754, -7.048], [-1.514, 4.55, -6.964], [1.516, 4.552, -6.965], [-4.557, 4.562, -6.948], [4.56, 4.565, -6.945], [4.566, 7.16, -6.872], [-4.564, 7.157, -6.869], [1.522, 7.149, -6.859], [-1.52, 7.147, -6.858], [-3.038, 5.969, -5.039], [0.0, 0.164, -5.035], [0.001, 5.969, -5.036], [3.039, 5.97, -5.039], [-3.038, 8.578, -4.931], [0.0, 2.77, -4.931], [0.0, 8.578, -4.931], [3.038, 8.578, -4.931], [-1.519, 7.369, -4.864], [1.519, 1.561, -4.864], [1.519, 7.369, -4.864], [-1.519, 1.561, -4.864], [-3.038, 4.38, -4.054], [0.0, 10.188, -4.054], [0.0, 4.38, -4.054], [3.038, 4.38, -4.054], [-1.519, 4.423, -3.02], [-4.557, 4.423, -3.02], [1.519, 4.423, -3.02], [4.557, 4.423, -3.02], [-1.519, 7.234, -2.931], [-4.557, 7.234, -2.931], [1.519, 7.234, -2.931], [4.557, 7.234, -2.931], [0.0, 7.276, -1.897], [-3.038, 7.276, -1.897], [3.038, 7.276, -1.897], [0.0, 1.469, -1.897], [-1.519, 4.288, -1.087], [1.519, 10.096, -1.087], [1.519, 4.288, -1.087], [-1.519, 10.096, -1.087], [0.0, 3.079, -1.02], [-3.038, 3.079, -1.02], [3.038, 3.079, -1.02], [0.0, 8.886, -1.02], [0.0, 5.69, -0.913], [-3.038, 5.69, -0.913], [3.038, 5.69, -0.913], [0.0, 11.498, -0.913], [-1.519, 4.504, 0.913], [-4.557, 4.504, 0.913], [1.519, 4.504, 0.913], [4.557, 4.504, 0.913], [-1.519, 7.116, 1.02], [-4.557, 7.116, 1.02], [1.519, 7.116, 1.02], [4.557, 7.116, 1.02], [0.0, 5.907, 1.087], [-3.038, 5.907, 1.087], [3.038, 5.907, 1.087], [0.0, 0.099, 1.087], [-1.519, 2.918, 1.897], [1.519, 8.726, 1.897], [1.519, 2.918, 1.897], [-1.519, 8.726, 1.897], [0.0, 2.961, 2.931], [-3.038, 2.961, 2.931], [3.038, 2.961, 2.931], [0.0, 8.769, 2.931], [0.0, 5.772, 3.02], [-3.038, 5.772, 3.02], [3.038, 5.772, 3.02], [0.0, 11.58, 3.02], [1.519, 5.814, 4.054], [-1.519, 5.814, 4.054], [4.557, 5.814, 4.054], [-4.557, 5.814, 4.054], [0.0, 2.826, 4.864], [3.038, 8.634, 4.864], [-3.038, 8.634, 4.864], [0.0, 8.634, 4.864], [1.519, 1.616, 4.931], [-1.519, 1.616, 4.931], [-1.519, 7.424, 4.931], [1.519, 7.424, 4.931], [1.52, 4.224, 5.032], [-1.518, 4.224, 5.038], [-1.518, 10.033, 5.037], [1.52, 10.03, 5.032], [3.037, 3.043, 6.858], [0.013, 8.845, 6.865], [0.004, 3.042, 6.861], [-3.044, 3.036, 6.868], [-3.04, 5.634, 6.941], [0.011, 11.446, 6.951], [0.006, 5.641, 6.96], [3.035, 5.644, 6.961], [4.562, 4.444, 7.042], [1.52, 4.438, 7.044], [-1.519, 4.437, 7.055], [-4.553, 4.427, 7.06], [-3.039, 7.245, 7.802], [0.014, 1.442, 7.815], [0.029, 7.252, 7.836], [3.015, 7.252, 7.843], [-1.516, 7.273, 8.814], [4.562, 7.281, 8.819], [-4.546, 7.281, 8.846], [1.52, 7.273, 8.906], [-1.506, 10.123, 8.975], [1.515, 4.321, 8.991], [-1.525, 4.332, 8.997], [1.531, 10.133, 9.014], [3.047, 4.301, 10.006], [-0.003, 4.39, 10.038], [-0.0, 10.132, 10.05], [-3.03, 4.331, 10.081], [-1.505, 7.234, 10.71], [4.554, 7.264, 10.712], [-4.528, 7.217, 10.774], [1.502, 7.272, 10.894], [-0.004, 0.182, 10.89], [3.067, 5.942, 10.894], [-0.016, 2.737, 10.911], [-3.012, 8.501, 10.937], [-3.017, 5.973, 10.956], [-0.022, 5.988, 10.959], [3.068, 8.503, 10.969], [-0.038, 8.529, 10.979], [0.473, 2.562, 13.098], [3.399, 5.588, 13.094], [1.476, 7.44, 13.678], [2.95, 3.086, 13.8], [5.948, 5.944, 13.81], [-0.509, 9.196, 14.506], [-3.508, 6.299, 14.652], [-1.944, 2.003, 14.653], [1.086, 4.865, 14.691], [-3.872, 3.679, 15.441], [-0.76, 6.648, 15.382], [3.807, 5.159, 15.658], [0.72, 2.282, 15.692], [-2.633, 8.351, 16.465], [-5.665, 5.463, 16.452], [1.916, 6.932, 16.41], [-1.228, 4.147, 16.23], [1.54, 4.323, 17.367], [-1.474, 1.462, 17.324], [0.031, 8.696, 17.248], [-3.034, 5.786, 17.338], [-0.355, 6.121, 18.122], [-3.375, 3.195, 18.172], [4.247, 4.62, 18.319], [1.204, 1.713, 18.366], [-2.201, 7.836, 19.157], [-5.225, 4.945, 19.154], [2.332, 6.395, 19.115], [-0.696, 3.533, 19.044], [2.0, 3.789, 20.106], [-1.025, 0.907, 20.055], [0.458, 8.182, 19.973], [-2.576, 5.266, 20.046], [0.131, 5.571, 20.868], [-2.926, 2.66, 20.894], [-1.378, 9.904, 21.017], [-4.425, 7.046, 21.129], [-1.724, 7.31, 21.882], [-4.776, 4.442, 21.867], [2.812, 5.898, 21.838], [-0.286, 2.978, 21.847]]}}], "notes_on_the_results": {"notes": ["the search could add or remove atoms at the chemical potentials given, as if from a reservoir, and the interface energy includes what that gained; had the two crystals been their only source, with pure elements left over, the same cells would give 1.99 J/m², or less if those elements reacted in turn", "the valence edge is the highest level on the k-mesh, without spin–orbit coupling, so the gap and the hole barrier may be a little over this method's converged values"]}, "run_times": ["structure search with the learned potential PET-MAD, 3 runs (214 to 216 atoms): 849 to 910 s each on 16 vCPUs (AMD EPYC, Intel Xeon).", "r²SCAN relaxation, 2 runs (214 to 215 atoms): 1,070 to 1,093 s each on 16 vCPUs (Intel Xeon).", "r²SCAN single point (214 atoms): 1,308 s on 16 vCPUs (Intel Xeon).", "r²SCAN single point (215 atoms): 354 s on 60 vCPUs (Intel Xeon)."]}